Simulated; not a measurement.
{"formula": "TlRuBrCl6", "space_group": "P1", "property": "effective masses", "method": {"name": "r²SCAN+rVV10 without spin–orbit coupling or phonons, as the bare bands' conductivity masses, averaged over each edge's carriers at 300 K", "program": "The DFT code and BoltzTraP2 26.3.1"}, "notes": ["A carrier's mass is the harmonic mean over directions.", "The distance to the next band is the least at one k-point, among the states within 0.1 eV of the edge.", "Spin–orbit coupling on its heavy atoms can change the masses markedly.", "The moments are held in their order, which a real crystal may have lost at 300 K. Another order, even of nearly the same energy, can halve or double a heavy mass.", "Values are capped at 50 mₑ. A heavier mass is only rough, and the interpolation's noise can make it far too light.", "The remaining notes are on the crystal's structure and ground state.", "Without a U, the gap in r²SCAN+rVV10 of a compound with moments on an open d shell can be several times too narrow.", "The magnetic orders were compared without spin–orbit coupling, which is strong on Ru, and can change which is lowest.", "r²SCAN+rVV10 can choose the wrong magnetic order, or give one to a crystal that really has none."], "caution": "Some of these results are doubtful; see the notes after them.", "structure": {"cell": {"a": 7.169, "b": 6.555, "c": 6.861, "alpha": 67.93, "beta": 66.58, "gamma": 66.43}, "sites": [["Tl", "1a", 0, 0, 0], ["Ru", "1a", 0.3949, 0.3744, 0.742], ["Br", "1a", -0.0024, 0.9921, 0.5093], ["Cl", "1a", 0.099, 0.475, 1.0279], ["Cl", "1a", 0.1834, 0.359, 0.5748], ["Cl", "1a", 0.3521, 0.7706, 0.5394], ["Cl", "1a", 0.4571, 0.9919, 0.9318], ["Cl", "1a", 0.6154, 0.4278, 0.8721], ["Cl", "1a", 0.6797, 0.2783, 0.4294]], "relaxed_in": "r²SCAN+rVV10", "starting_structure": "a calculated one from the Alexandria database"}, "values": {"electron_mass_mₑ": 8.6, "electron_masses_by_direction_mₑ": {"along [1−10]": 3.3, "at 22° from [11−1]": 33, "at 11° from [111]": "over 50"}, "electron_density_of_states_mass_mₑ": 10, "effective_density_of_conduction_states_at_300_K_per_cm3": 8.4e+20, "distance_to_the_next_conduction_band_of_its_spin_eV": 0.0, "hole_mass_mₑ": 4.4, "hole_masses_by_direction_mₑ": {"at 3° from [1−10]": 1.7, "at 27° from [11−1]": 14, "at 7° from [111]": "over 50"}, "hole_density_of_states_mass_mₑ": 6.0, "effective_density_of_valence_states_at_300_K_per_cm3": 3.7e+20, "distance_to_the_next_valence_band_of_its_spin_eV": 0.42}, "ground_state": {"method": "r²SCAN+rVV10", "program": "dft", "energy_above_hull_meV_per_atom": 84, "magnetic_order": "antiferromagnetic"}, "notes_on_the_results": {"notes": ["Electrons: 3.26 mₑ along [1−10], 32.7 at 22° from [11−1] and 81 at 11° from [111], with a harmonic mean of 8.59. Their density-of-states mass, with all bands and valleys, is 10.4 mₑ. At the edge's own wavevector, the next band of its spin lies 0.12 eV higher. Among the states within 0.1 eV of the edge, that vertical distance falls to zero.", "Holes: 1.67 mₑ at 3° from [1−10], 14.4 at 27° from [11−1] and 64 at 7° from [111], with a harmonic mean of 4.40. Their density-of-states mass, with all bands and valleys, is 6.03 mₑ. At the edge's own wavevector, the next band of its spin lies 0.51 eV lower. Among the states within 0.1 eV of the edge, that vertical distance falls to about 0.42 eV.", "The gap of these bands, 0.47 eV, is well under HSE06's, 1.64, so their edges may be other states than the real ones, or have other shapes.", "The magnetic cell is twice as large as the crystal's primitive cell. That folds the bands, so the next band can be the same one, brought from another wavevector.", "The remaining notes are on the crystal's structure and ground state.", "The crystal's relaxation moved far from the starting structure.", "The crystal's strongest bonds, judged by their lengths, formed layers before its relaxation, and now form a three-dimensional network."], "on_the_method": {"known_error": "We have no test on magnets or on bands as narrow as its electrons' and holes', whose masses depend strongly on the functional, and whose real carriers often hop as small polarons."}}, "run_times": {"this_property": ["r²SCAN+rVV10 single point with band energies, 6 runs (18 atoms, 75 k-points, spin-polarised): from 32 s (bands at 2 k-points) to 2.2 min (bands at 320 k-points) on 16 vCPUs (Intel Xeon), summing to 8.8 min.", "BoltzTraP2, band interpolation and Boltzmann transport (18 atoms, 8 bands, 489 irreducible k-points): 4 s on 4 vCPUs (AMD EPYC).", "Together these used 2.4 vCPU-hours."]}}